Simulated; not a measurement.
{"property": "formation energy and charge levels of a defect in a 2D semiconductor or insulator", "host": "monolayer HfS₂ (1T)", "formula": "HfS2", "defect": "Ta on a site of S", "symbol": "Ta_S", "series": ["Atoms on a site of S, in monolayer HfS₂, with what is put in changing", "Monolayers with Ta on the site of an anion, with the host changing"], "method": "Plane-wave PAW DFT in our DFT code, on a free-standing monolayer that repeats only in its plane, with no symmetry and no vibrations. r²SCAN+rVV10 made 100 rough relaxations in a cell of 36 sites at one k-point, from different sites, remade bonds, random moves and net spins, and from the lowest neutral shapes among 120 relaxations in a learned potential. The search had no starts from the learned potential PET-MAD. In 3,051 other cases its starts gave a neutral form over 0.1 eV (4% of a typical gap) below the other first starts' in 1.0%, and such a form of another defect in 2.4%. That test covered only neutral states. r²SCAN+rVV10 relaxed the lowest few at each charge in the main cell of 108 sites at Γ, and HSE06, which has no dispersion here, relaxed the lowest few of those, and each charge's shape at the next. r²SCAN+rVV10 also tried HSE06's lowest. rev-vdW-DF2 relaxed only r²SCAN+rVV10's lowest, or failing that HSE06's. Each of these three functionals has its own lattice, which is held. Forces were brought under 0.025 eV/Å. The charges from −2 to +2 were tried. The screened hybrid is a single point on HSE06's structure. It is r²SCAN with a share of exact exchange that follows the sheet's calculated screening, from 10% at short range to 100% at long range. Spin–orbit coupling is only in the values that name it, which are single points with any moment along the normal. Each listed charge's lowest state in the main cell was tested by our DFT code's search for lower electronic states. A charged cell is corrected to a lone defect by our own form of the dielectric-slab correction (after Komsa and others, Phys. Rev. X 4, 031044), with r²SCAN+rVV10's static polarisabilities and the far atoms' potentials. The large cell has 192 sites.", "lab_check_and_known_error": "This kind missed its lab check for levels, sites and ionisation energies, and passed it for the type of doping. The levels were measured by tunnelling in Mo and W dichalcogenides on substrates, while these sheets are free, and are themselves uncertain by 0.1 to 0.35 eV. With spin–orbit shifts added, HSE06's one-electron levels missed 21 measured depths by 0.30 eV on average (14% of the gap, against a mark of 10%), mostly by being shallower, and ordered 87% of clearly different pairs rightly. Its charge transition levels missed 12 by 0.29 eV (15%), the screened hybrid's by 0.27 (14%), and both ordered only 55% rightly. HSE06 had the measured type of doping in 24 of 26 cases, and the site, shape or spin in 10 of 14, some of them measured on thicker crystals, and two hosts' ionisation energies missed by 3% on average. Before doubtful measurements were set aside those were 25 of 29, 10 of 15 and, for three hosts, 6%. No formation energy was checked against a measurement. In r²SCAN+rVV10, and mostly in Mo and W dichalcogenides, a cell about twice as large moved formation energies and levels by 0.02 eV on average (under 1% of the mean energy or gap), though a shallow carrier's can move by 0.2. In that functional VASP repeated 49 formation energies to 0.02 eV on average (0.7% of their mean size), and 99 levels to under 0.01 eV (0.3% of the gap). In 59 cases from across this kind, a search with three times the starts found an HSE06 state that was over 0.1 eV lower (4% of a typical gap) at 10 of 195 charges, by up to 0.85 eV, though at none in a Mo or W dichalcogenide.", "definitions": "A defect counts as named while its guests stay near their sites and no other atom leaves its own by most of a bond. Other defects of the same atoms, such as swaps, weren't searched in full. Charge transition levels are thermodynamic, between the lowest shapes and spins found at each charge, and include the weakly screened energy of charging a sheet in vacuum. Of the band gaps, only the screened hybrid's and G₀W₀'s have that energy too, so a level just beyond another method's edge (a negative depth) can be inside a free sheet's gap. The screened hybrid's depths can be a few tenths of an eV too large, as its gap is mostly wider than G₀W₀'s and lacks spin–orbit coupling. A substrate or a dielectric would narrow the gap, and make donors and acceptors shallower. A carrier spreads over the cell if its mean weight on the outer half of the atoms is over 60% of that on all. A charge that is only such a carrier isn't counted, and a method that doesn't hold a charge has no value for its levels. A defect that is positive at mid-gap acts as a donor, and one that is negative as an acceptor, while a neutral one may still be a deep trap. There two charges are given where a level lies within 0.1 eV, and a neutral defect's spread carrier counts as given up. The screening length is 2π times the in-plane polarisability. One-electron levels are Kohn–Sham eigenvalues above that method's valence band, aligned by the far atoms with no charge correction. They're among the ten bands on either side of the last filled one, less those that spread over the cell. Without spin or spin–orbit coupling each holds two electrons. HSE06's solid reservoirs have r²SCAN+rVV10's cells, which are scaled to its own minimum unless they hold layers, chains or molecules. In a limit that is rich in one of the host's elements, the monolayer sets the other's, and no further compound is considered. A method in which the monolayer is unstable against its elements has no such limits. Heights count from the bent sheet, and nearest atoms are in Å from the defect's middle, with z along the normal. Moments are Hirshfeld's. A small v is a vacancy.", "notes": ["Ta_S(+2) is counted, in r²SCAN+rVV10 and the runs that start from it, with a net spin of 3 μB.", "Ta_S(+2) has another spin within 0.05 eV in HSE06, so its spin is undecided.", "The charge +3 wasn't tried, and may be stable too."], "host_values": {"lattice_constants_Å": {"HSE06": [3.649], "r²SCAN+rVV10": [3.633], "rev-vdW-DF2": [3.629]}, "bonds_in_HSE06_Å": {"Hf–S": [2.55]}, "band_gap_eV": {"HSE06": 2.18, "screened hybrid": 3.05, "r²SCAN+rVV10": 1.63, "rev-vdW-DF2": 1.22, "r²SCAN+rVV10 with spin–orbit coupling": 1.56, "G₀W₀ from r²SCAN, on HSE06's structure": 3.04}, "valence_band_from_the_vacuum_eV": {"HSE06": -7.06, "screened hybrid": -7.5, "r²SCAN+rVV10": -6.71, "rev-vdW-DF2": -6.52, "r²SCAN+rVV10 with spin–orbit coupling": -6.64}, "static_screening_length_in_r²SCAN+rVV10_Å": 101.8, "carriers_trapped_by_the_perfect_sheet": {"about": "In the same cells and methods, the sheet with no defect was searched for a pair of holes or of electrons that traps itself, from joined atoms and broken bonds, and in HSE06 for a single carrier, from a few distortions. A positive depth means that they are lower trapped than in the band, and a negative one that the state is metastable. No barrier to trapping was calculated, and none of this was checked against a measurement.", "states": [{"carriers": "two holes", "structure_in_HSE06": "Of the host's atoms, these have drawn together: S–S from 3.65 to 2.09 Å. Of the host's atoms, these have drawn apart: Hf–S from 2.55 to 3.66 Å (×2). The sheet bends by 0.2 Å across the cell.", "transition": "(+2/0)", "above_the_valence_band_eV": {"HSE06": -0.27, "screened hybrid": 0.06, "r²SCAN+rVV10": -0.7}}]}, "formation_energy_eV_per_formula_unit": {"HSE06": -5.32, "r²SCAN+rVV10": -5.21, "rev-vdW-DF2": -4.72}}, "formation_energy_when_neutral_eV": {"caution": "Some of these results are doubtful; see the notes after them.", "from bcc Ta and α-S": {"HSE06": 6.73, "r²SCAN+rVV10": 6.86, "rev-vdW-DF2": 6.22, "r²SCAN+rVV10 in the large cell": 6.92}, "on the two limits": "They are lower bounds, since a guest's own compounds with the host's elements may form first, which can raise them by several eV.", "Hf-rich, with Ta from bcc Ta": {"HSE06": 4.07, "r²SCAN+rVV10": 4.25, "rev-vdW-DF2": 3.86}, "S-rich, with Ta from bcc Ta": {"HSE06": 6.73, "r²SCAN+rVV10": 6.86, "rev-vdW-DF2": 6.22}, "notes_on_the_results": {"caution": ["The defect overlaps its images, so this value depends on the cell's size. In r²SCAN+rVV10 it moves by +0.15 eV from Γ to the zone's boundary."]}}, "charge_with_the_Fermi_level_at_mid_gap": {"HSE06": "+2 or +1", "screened hybrid": "+2 or +1", "r²SCAN+rVV10": "+2 or +1", "rev-vdW-DF2": "+1"}, "charges_stable_within_the_gap": {"HSE06": [2, 1, 0, -1], "screened hybrid": [2, 1, 0, -1]}, "charge_transition_levels": [{"transition": "(+2/+1)", "caution": "Some of these results are doubtful; see the notes after them.", "from_the_vacuum_eV": {"HSE06": -5.96, "screened hybrid": -5.98, "r²SCAN+rVV10": -5.99, "rev-vdW-DF2": -6.21, "r²SCAN+rVV10 with spin–orbit coupling": -6.0, "r²SCAN+rVV10 in the large cell": -5.98}, "above_the_valence_band_eV": {"HSE06": 1.09, "screened hybrid": 1.51, "r²SCAN+rVV10": 0.72, "rev-vdW-DF2": 0.3, "r²SCAN+rVV10 with spin–orbit coupling": 0.64, "r²SCAN+rVV10 in the large cell": 0.72}, "below_the_conduction_band_eV": {"HSE06": 1.09, "screened hybrid": 1.54, "r²SCAN+rVV10": 0.9, "rev-vdW-DF2": 0.92, "r²SCAN+rVV10 with spin–orbit coupling": 0.92, "r²SCAN+rVV10 in the large cell": 0.9}, "notes_on_the_results": {"caution": ["At the charge +2, r²SCAN+rVV10 has another shape or spin than HSE06, and rev-vdW-DF2 starts from that."]}}, {"transition": "(+1/0)", "from_the_vacuum_eV": {"HSE06": -5.36, "screened hybrid": -5.46, "r²SCAN+rVV10": -5.54, "rev-vdW-DF2": -5.67, "r²SCAN+rVV10 with spin–orbit coupling": -5.52, "r²SCAN+rVV10 in the large cell": -5.56}, "above_the_valence_band_eV": {"HSE06": 1.7, "screened hybrid": 2.04, "r²SCAN+rVV10": 1.17, "rev-vdW-DF2": 0.85, "r²SCAN+rVV10 with spin–orbit coupling": 1.12, "r²SCAN+rVV10 in the large cell": 1.15}, "below_the_conduction_band_eV": {"HSE06": 0.49, "screened hybrid": 1.02, "r²SCAN+rVV10": 0.46, "rev-vdW-DF2": 0.38, "r²SCAN+rVV10 with spin–orbit coupling": 0.44, "r²SCAN+rVV10 in the large cell": 0.48}}, {"transition": "(0/-1)", "from_the_vacuum_eV": {"HSE06": -5.1, "screened hybrid": -5.1, "r²SCAN+rVV10": -5.12, "rev-vdW-DF2": -5.31, "r²SCAN+rVV10 with spin–orbit coupling": -5.12, "r²SCAN+rVV10 in the large cell": -5.12}, "above_the_valence_band_eV": {"HSE06": 1.96, "screened hybrid": 2.39, "r²SCAN+rVV10": 1.59, "rev-vdW-DF2": 1.21, "r²SCAN+rVV10 with spin–orbit coupling": 1.53, "r²SCAN+rVV10 in the large cell": 1.59}, "below_the_conduction_band_eV": {"HSE06": 0.22, "screened hybrid": 0.66, "r²SCAN+rVV10": 0.04, "rev-vdW-DF2": 0.02, "r²SCAN+rVV10 with spin–orbit coupling": 0.04, "r²SCAN+rVV10 in the large cell": 0.04}}, {"transition": "(-1/-2)", "from_the_vacuum_eV": {"HSE06": -4.29, "screened hybrid": -4.29}, "above_the_valence_band_eV": {"HSE06": 2.76, "screened hybrid": 3.2}, "below_the_conduction_band_eV": {"HSE06": -0.58, "screened hybrid": -0.15}}], "agreement_of_the_methods": "HSE06, r²SCAN+rVV10 and rev-vdW-DF2 agree on the sign of the formation energy from the elements, and span 0.64 eV, or 9% of the largest. HSE06, screened hybrid, r²SCAN+rVV10 and rev-vdW-DF2 agree on its charge at mid-gap, though a level lies close to there. From the vacuum, the 4 functionals' (+2/+1) levels span 0.25 eV, or 11% of HSE06's gap. From the vacuum, the 4 functionals' (+1/0) levels span 0.31 eV, or 14% of HSE06's gap. From the vacuum, the 4 functionals' (0/-1) levels span 0.21 eV, or 10% of HSE06's gap. From the vacuum, the 2 functionals' (-1/-2) levels span 0.00 eV, or 0% of HSE06's gap.", "states": [{"charge": 2, "method": "HSE06", "net_spin_μB": 1, "structure": "One Hf lies 1.23 Å along the normal and 0.47 Å sideways from a site of Hf, with 4 S at 2.42, 2.45 and 2.47 (×2) Å, 1 Ta at 2.78 Å and 4 Hf at 3.50, 3.60, 3.77 and 4.08 Å. From it, that site's other neighbours are 1 S at 3.84 Å. One Ta lies 1.05 Å from the sheet's middle plane, in a hollow, with 4 S at 2.38, 2.51, 2.61 and 2.70 Å and 4 Hf at 2.78, 3.04, 3.19 and 3.88 Å. A site of S is empty, and around it Hf–Hf is 3.69 Å, against 3.65 Å in the perfect sheet. Those two sites are 2.54 Å apart. The sheet bends by 0.4 Å across the cell.", "largest_moments_μB": ["Ta 0.53", "Hf 0.06", "S 0.05"], "Bader_charges_e": ["Hf +1.95", "Ta +0.91"], "one_electron_levels_in_the_gap_eV": {"HSE06": ["0.34: up, filled, 45% on Ta, 29% on Hf, 26% on S", "0.84: up, filled, 38% on S, 34% on Hf, 28% on Ta", "0.93: up, filled, 38% on Ta, 37% on S, 26% on Hf", "2.14: up, empty, 46% on Hf, 37% on S, 17% on Ta", "0.52: down, filled, 44% on Ta, 31% on Hf, 25% on S", "1.05: down, filled, 40% on Hf, 35% on S, 25% on Ta", "2.03: down, empty, 43% on Hf, 36% on S, 21% on Ta"], "r²SCAN+rVV10 with spin–orbit coupling": ["0.29: filled", "0.34: filled", "0.64: filled", "0.77: filled", "0.98: filled", "1.47: empty"]}, "charge_correction_eV": 2.05, "nearest_atoms": ["Hf -0.45 0.88 -1.53", "Ta -0.25 -0.67 0.77", "S -0.41 1.93 0.71", "S -2.58 -0.63 1.29", "S 1.68 1.79 -2.24", "S -2.74 1.63 -1.97", "S -0.64 -1.59 -1.53", "S -0.36 -3.34 1.20", "Hf 1.45 -2.80 -0.59", "Hf 3.18 0.46 -0.62", "Hf -2.52 -2.75 -0.08", "S 3.01 2.34 1.06", "Hf 1.39 3.62 -0.36", "S 3.07 -3.62 1.08", "S 4.76 -0.62 1.03", "Hf -2.48 3.56 -0.26", "S -0.58 4.58 -1.62", "Hf -4.31 0.42 -0.29"], "next_states_found": [{"higher_by_eV": {"HSE06": 0.04}, "net_spin_μB": 3, "structure": "One Hf lies 1.35 Å along the normal and 0.46 Å sideways from a site of Hf, with 4 S at 2.44 (×2), 2.47 and 2.49 Å, 1 Ta at 2.77 Å and 4 Hf at 3.53, 3.58, 3.92 and 4.05 Å. From it, that site's other neighbours are 1 S at 4.06 Å. One Ta lies 0.94 Å along the normal and 1.09 Å sideways from a site of Hf, with 4 S at 2.41, 2.49, 2.57 and 2.73 Å and 5 Hf at 2.77, 3.08, 3.11, 4.00 and 4.13 Å. A site of S is empty, and around it Hf–Hf is 3.85 Å, against 3.65 Å in the perfect sheet. Those two sites are 2.55 Å apart. The sheet bends by 0.4 Å across the cell."}, {"higher_by_eV": {"HSE06": 0.31}, "net_spin_μB": 3, "structure": "One Ta lies 0.57 Å outwards and 1.37 Å sideways from a site of S, with 2 S at 2.44 Å and 3 Hf at 2.98 (×2) and 3.56 Å. From it, that site's other neighbours are 1 Hf at 4.16 Å. The sheet bends by 0.4 Å across the cell."}]}, {"charge": 1, "method": "HSE06", "net_spin_μB": 0, "structure": "One Hf lies 1.20 Å along the normal and 0.44 Å sideways from a site of Hf, with 4 S at 2.42 and 2.47 (×3) Å, 1 Ta at 2.78 Å and 5 Hf at 3.49, 3.60, 3.68, 4.07 and 4.18 Å. From it, that site's other neighbours are 1 S at 3.81 Å. One Ta lies 1.02 Å from the sheet's middle plane, in a hollow, with 4 S at 2.41, 2.48, 2.63 and 2.74 Å and 4 Hf at 2.78, 2.97, 3.05 and 3.81 Å. A site of S is empty, and around it Hf–Hf is 3.64 Å, against 3.65 Å in the perfect sheet. Those two sites are 2.55 Å apart. The sheet bends by 0.4 Å across the cell.", "Bader_charges_e": ["Hf +1.91", "Ta +0.77"], "one_electron_levels_in_the_gap_eV": {"HSE06": ["0.63: filled, 43% on Ta, 32% on Hf, 25% on S", "0.95: filled, 42% on Hf, 33% on S, 25% on Ta", "1.22: filled, 35% on S, 34% on Ta, 32% on Hf"], "r²SCAN+rVV10 with spin–orbit coupling": ["0.48 (×2): filled", "0.75 (×2): filled", "1.00 (×2): filled"]}, "charge_correction_eV": 0.57, "nearest_atoms": ["Hf -0.43 0.88 -1.49", "Ta -0.25 -0.76 0.75", "S -0.43 1.97 0.73", "S -2.59 -0.56 1.30", "S 1.68 1.84 -2.20", "S -2.73 1.64 -1.94", "S -0.66 -1.58 -1.56", "S -0.35 -3.35 1.15", "Hf 3.11 0.47 -0.55", "Hf 1.44 -2.76 -0.65", "Hf -2.50 -2.67 -0.04", "S 3.00 2.39 1.11", "Hf 1.36 3.65 -0.31", "S 4.75 -0.59 1.06", "S 3.05 -3.59 1.06", "Hf -2.47 3.57 -0.23", "Hf -4.28 0.43 -0.26", "S -0.59 4.63 -1.60"], "next_states_found": [{"higher_by_eV": {"HSE06": 0.05}, "net_spin_μB": 0, "structure": "One Ta lies 1.36 Å from the sheet's middle plane, with 3 S at 2.43 (×2) and 2.54 Å and 4 Hf at 2.86 (×2), 3.00 and 3.73 Å. A site of S is empty, and around it Hf–Hf is 3.70 (×2) and 4.30 Å, against 3.65 Å in the perfect sheet. The sheet bends by 0.3 Å across the cell."}, {"higher_by_eV": {"HSE06": 0.22}, "net_spin_μB": 2, "structure": "One Ta lies 0.45 Å outwards and 1.37 Å sideways from a site of S, with 2 S at 2.43 Å and 4 Hf at 2.89 (×2), 3.43 and 4.03 Å. The sheet bends by 0.4 Å across the cell."}]}, {"charge": 0, "method": "HSE06", "net_spin_μB": 1, "structure": "One Ta lies 0.48 Å beyond the sheet's outer plane of atoms, bridging two atoms, with 2 S at 2.41 Å and 4 Hf at 2.82 (×2), 3.25 and 4.11 Å. A site of S is empty, and around it Hf–Hf is 3.43 and 3.73 (×2) Å, against 3.65 Å in the perfect sheet. The sheet bends by 0.3 Å across the cell.", "largest_moments_μB": ["Ta 0.59", "Hf 0.06", "Hf 0.05"], "Bader_charges_e": ["Ta +0.37"], "one_electron_levels_in_the_gap_eV": {"HSE06": ["0.12: up, filled, 39% on S, 33% on Ta, 29% on Hf", "0.81: up, filled, 44% on Ta, 32% on Hf, 24% on S", "0.93: up, filled, 37% on Ta, 32% on S, 31% on Hf", "1.10: up, filled, 39% on Ta, 36% on S, 25% on Hf", "0.24: down, filled, 35% on S, 34% on Ta, 31% on Hf", "1.01: down, filled, 42% on Ta, 35% on Hf, 23% on S", "1.17: down, filled, 36% on Hf, 35% on S, 29% on Ta", "2.05: down, empty, 49% on Hf, 40% on S, 11% on Ta"], "r²SCAN+rVV10 with spin–orbit coupling": ["0.00: filled", "0.08: filled", "0.62: filled", "0.70: filled", "0.80: filled", "0.87: filled", "0.96: filled", "1.45: empty"]}, "nearest_atoms": ["Ta -0.64 -0.37 1.62", "S -1.09 -2.69 1.21", "S -2.88 0.40 1.21", "Hf 2.53 1.46 -0.26", "Hf 0.53 -1.67 -0.59", "Hf -1.19 1.30 -0.59", "Hf -2.91 -1.68 -0.30", "S -1.16 3.32 1.15", "S 2.29 -2.66 1.15", "S 4.16 0.36 1.30", "S 2.39 3.42 1.30", "S 2.52 -0.62 -1.70", "S 0.72 2.49 -1.70", "S -1.31 -0.75 -2.10"], "next_states_found": [{"higher_by_eV": {"HSE06": 0.05}, "net_spin_μB": 1, "structure": "One Hf lies 1.30 Å along the normal and 0.39 Å sideways from a site of Hf, with 4 S at 2.43, 2.48 (×2) and 2.50 Å, 1 Ta at 2.74 Å and 5 Hf at 3.53, 3.61, 3.64, 4.08 and 4.10 Å. From it, that site's other neighbours are 1 S at 3.94 Å. One Ta lies 0.94 Å from the sheet's middle plane, in a hollow, with 4 S at 2.46, 2.53, 2.64 and 2.70 Å and 4 Hf at 2.74, 2.90, 3.04 and 3.58 Å. A site of S is empty, and around it Hf–Hf is 3.50 Å, against 3.65 Å in the perfect sheet. Those two sites are 2.55 Å apart. The sheet bends by 0.3 Å across the cell."}, {"higher_by_eV": {"HSE06": 0.36}, "net_spin_μB": 3, "structure": "One Hf lies 1.30 Å along the normal and 0.42 Å sideways from a site of Hf, with 4 S at 2.43, 2.48 (×2) and 2.50 Å, 1 Ta at 2.73 Å and 5 Hf at 3.54, 3.63, 3.67, 4.10 and 4.16 Å. From it, that site's other neighbours are 1 S at 3.98 Å. One Ta lies 0.96 Å from the sheet's middle plane, in a hollow, with 4 S at 2.46, 2.55, 2.61 and 2.71 Å and 4 Hf at 2.73, 2.97, 3.16 and 3.64 Å. A site of S is empty, and around it Hf–Hf is 3.55 Å, against 3.65 Å in the perfect sheet. Those two sites are 2.55 Å apart. The sheet bends by 0.4 Å across the cell."}]}, {"charge": -1, "method": "HSE06", "net_spin_μB": 0, "structure": "One Ta lies 0.50 Å beyond the sheet's outer plane of atoms, bridging two atoms, with 2 S at 2.39 Å and 3 Hf at 2.80 (×2) and 3.12 Å. A site of S is empty, and around it Hf–Hf is 3.40 and 3.68 (×2) Å, against 3.65 Å in the perfect sheet. The sheet bends by 0.2 Å across the cell.", "Bader_charges_e": ["Ta +0.30"], "one_electron_levels_in_the_gap_eV": {"HSE06": ["0.26: filled, 34% on S, 34% on Ta, 32% on Hf", "0.99: filled, 42% on Ta, 35% on Hf, 23% on S", "1.02: filled, 37% on Hf, 34% on S, 29% on Ta", "1.36: filled, 36% on Hf, 34% on S, 30% on Ta"], "r²SCAN+rVV10 with spin–orbit coupling": ["0.10 (×2): filled", "0.75 (×2): filled", "0.81 (×2): filled", "1.12 (×2): filled"]}, "charge_correction_eV": 0.37, "nearest_atoms": ["Ta -0.68 -0.39 1.69", "S -1.01 -2.71 1.26", "S -2.86 0.48 1.26", "Hf 2.52 1.45 -0.23", "Hf 0.55 -1.64 -0.50", "Hf -1.15 1.30 -0.50", "Hf -2.86 -1.65 -0.13", "S -1.12 3.37 1.19", "S 2.35 -2.66 1.19", "S 4.20 0.38 1.33", "S 2.43 3.45 1.33", "S -1.28 -0.74 -2.00", "S 2.57 -0.61 -1.67", "S 0.75 2.53 -1.67"], "next_states_found": [{"higher_by_eV": {"HSE06": 0.31}, "net_spin_μB": 2, "structure": "One Ta lies 0.40 Å outwards and 1.26 Å sideways from a site of S, with 2 S at 2.46 Å and 4 Hf at 2.78 (×2), 3.39 and 3.60 Å. The sheet bends by 0.4 Å across the cell."}]}, {"charge": -2, "method": "HSE06", "net_spin_μB": 1, "structure": "One Ta lies 0.44 Å beyond the sheet's outer plane of atoms, with 2 S at 2.42 Å and 4 Hf at 2.77 (×2), 3.20 and 3.83 Å. A site of S is empty, and around it Hf–Hf is 3.37 and 3.57 (×2) Å, against 3.65 Å in the perfect sheet. The sheet bends by 0.3 Å across the cell.", "largest_moments_μB": ["Ta 0.30", "Hf 0.15"], "Bader_charges_e": ["Ta +0.22"], "one_electron_levels_in_the_gap_eV": {"HSE06": ["0.18: up, filled, 37% on S, 32% on Ta, 31% on Hf", "1.01 (×2): up, filled, 38% on Ta, 36% on Hf, 26% on S", "1.28: up, filled, 36% on Ta, 33% on S, 32% on Hf", "1.96: up, filled, 53% on Hf, 36% on S, 11% on Ta", "0.30: down, filled, 34% on Hf, 34% on S, 33% on Ta", "1.07 (×2): down, filled, 37% on Hf, 36% on Ta, 27% on S", "1.52: down, filled, 41% on Hf, 36% on S, 24% on Ta"]}, "charge_correction_eV": 1.72, "nearest_atoms": ["Ta -0.61 -0.35 1.58", "S -1.06 -2.70 1.20", "S -2.86 0.43 1.20", "Hf 2.36 1.36 -0.13", "Hf 0.51 -1.65 -0.59", "Hf -1.18 1.27 -0.59", "Hf -2.91 -1.68 -0.21", "S -1.20 3.32 1.15", "S 2.28 -2.70 1.15", "S 4.14 0.31 1.36", "S 2.34 3.43 1.36", "S -1.38 -0.80 -2.08", "S 2.54 -0.63 -1.69", "S 0.73 2.52 -1.69"]}], "lowest_neutral_shapes_of_the_search": [{"method": "r²SCAN+rVV10, roughly, in the small cell", "above_the_lowest_eV": 0.0, "net_spin_μB": 1, "structure": "One Ta lies 0.53 Å beyond the sheet's outer plane of atoms, bridging two atoms, with 2 S at 2.41 Å and 3 Hf at 2.81, 2.85 and 3.21 Å. A site of S is empty, and around it Hf–Hf is 3.45 and 3.77 (×2) Å, against 3.63 Å in the perfect sheet."}, {"method": "r²SCAN+rVV10, roughly, in the small cell", "above_the_lowest_eV": 0.16, "net_spin_μB": 1, "structure": "One Hf lies 1.17 Å along the normal and 0.37 Å sideways from a site of Hf, with 4 S at 2.42, 2.46, 2.48 and 2.51 Å, 1 Ta at 2.73 Å and 5 Hf at 3.54, 3.58, 3.65, 3.99 and 4.06 Å. From it, that site's other neighbours are 1 S at 3.90 Å. One Ta lies 1.03 Å from the sheet's middle plane, in a hollow, with 4 S at 2.45, 2.55, 2.66 and 2.78 Å and 4 Hf at 2.73, 2.88, 3.03 and 3.60 Å. A site of S is empty, and around it Hf–Hf is 3.50 Å, against 3.63 Å in the perfect sheet. Those two sites are 2.55 Å apart. The sheet bends by 0.1 Å across the cell."}, {"method": "r²SCAN+rVV10, roughly, in the small cell", "above_the_lowest_eV": 0.18, "net_spin_μB": 1, "structure": "One Ta lies 1.41 Å from the sheet's middle plane, in a hollow, with 3 S at 2.45 (×2) and 2.57 Å and 4 Hf at 2.80, 2.82, 3.03 and 3.71 Å. A site of S is empty, and around it Hf–Hf is 3.66, 3.69 and 4.28 Å, against 3.63 Å in the perfect sheet."}, {"method": "r²SCAN+rVV10, roughly, in the small cell", "above_the_lowest_eV": 0.47, "net_spin_μB": 3, "structure": "One Ta lies 1.43 Å from the sheet's middle plane, in a hollow, with 3 S at 2.41 (×2) and 2.55 Å and 4 Hf at 2.82 (×2), 3.02 and 4.02 Å. A site of S is empty, and around it Hf–Hf is 3.87 (×2) and 4.35 Å, against 3.63 Å in the perfect sheet."}], "run_times": ["r²SCAN+rVV10 single point in our DFT code (36 atoms): 14 s on 4 vCPUs (AMD EPYC).", "r²SCAN+rVV10 rough relaxations of the search, up to eight in turn, in our DFT code, 21 runs (36 atoms): 76 to 4,555 s each on 4 vCPUs (AMD EPYC 9755).", "relaxations with a learned potential, and not DFT (36 atoms): 12 s on one shared H100.", "r²SCAN+rVV10 single point in our DFT code, 6 runs (108 atoms): 43 to 195 s each on 16 vCPUs (AMD EPYC, AMD EPYC 9755).", "r²SCAN+rVV10 relaxation in our DFT code, 21 runs (108 atoms): 179 to 633 s each on 16 vCPUs (AMD EPYC 9755, Intel Xeon 6975P-C).", "HSE06 single point in our DFT code (108 atoms): 17 s on one H200.", "HSE06 relaxation in our DFT code, 20 runs (108 atoms): 15 to 37 s each on one H100.", "HSE06 search for a lower electronic state in our DFT code, 7 runs (108 atoms): 40 to 77 s each on one H100.", "r²SCAN+rVV10 search for a lower electronic state in our DFT code, 5 runs (108 atoms): 524 to 2,598 s each on 16 vCPUs (AMD EPYC 9755, Intel Xeon 6975P-C).", "screened hybrid single point in our DFT code (108 atoms): 38 s on one H200.", "screened hybrid single point with a search for a lower electronic state in our DFT code, 5 runs (108 atoms): 52 to 155 s each on one H100.", "rev-vdW-DF2 single point in our DFT code (108 atoms): 30 s on 16 vCPUs (AMD EPYC).", "rev-vdW-DF2 relaxation with a search for a lower electronic state in our DFT code, 5 runs (108 atoms): 144 to 515 s each on 16 vCPUs (AMD EPYC 9755).", "r²SCAN+rVV10 spin–orbit single point in our DFT code (108 atoms): 22 s on one H100.", "r²SCAN+rVV10 spin–orbit single point with a search for a lower electronic state in our DFT code, 4 runs (108 atoms): 22 to 82 s each on one H100.", "r²SCAN+rVV10 single point in our DFT code (192 atoms): 13 s on one H200.", "r²SCAN+rVV10 relaxation in our DFT code, 4 runs (192 atoms): 18 to 32 s each on one H100."]}